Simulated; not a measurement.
{"formula": "SrSe", "space_group": "Fm-3m", "property": "relaxed structure and ground state", "method": {"name": "optB88-vdW", "program": "VASP 6.6.1", "in_general": "The crystal is relaxed with density functional theory in VASP, a plane-wave PAW code, using optB88-vdW, a nonlocal van der Waals functional, with spin. DFT starts from a learned potential's guess (PET-MAD or PET-OMat) where that lies near the starting structure, and from the starting structure too where the guess goes far. A few collinear magnetic orders are tried wherever a moment survives, and the relaxation keeps the starting symmetry unless such an order lowers it. All this is at 0 K, for perfectly ordered crystals, without zero-point energy, spin–orbit coupling or a Hubbard U. VASP gives the energies, forces and stresses, and our own optimiser moves the atoms and the cell, with the stress corrected for the finite cutoff."}, "structure": {"cell": {"a": 6.261}, "sites": [["Sr", "4a", 0, 0, 0], ["Se", "4b", 0.5, 0.5, 0.5]], "relaxed_in": "optB88-vdW", "starting_structure": "a measured one from the Crystallography Open Database", "before_relaxation": {"space_group": "Fm-3m", "cell": {"a": 6.23}, "sites": [["Sr", "4a", 0, 0, 0], ["Se", "4b", 0.5, 0.5, 0.5]]}}, "values": {"volume_Å3_per_atom": 30.68, "density_g_per_cm3": 4.51, "formation_energy_eV_per_atom": -2.211, "band_gap_eV": 2.23, "least_direct_gap_eV": 2.8, "magnetic_order": "none"}, "measured": ["Measured at an unlisted temperature: a = 6.230 Å (Wyckoff, Crystal Structures, volume 1, 1963; COD 9008729). The relaxed volume is 1.5% larger."], "notes_on_the_results": {"notes": ["Relaxed SrSe: space group Fm-3m, 2 atoms in the primitive cell, 30.68 Å³ per atom, 4.51 g/cm³", "Neighbours: Sr has 6 Se at 3.13 Å [SrSe₆ octahedron]. Se has 6 Sr at 3.13 Å.", "Formation energy: −2.211 eV per atom, from fcc Sr (space group Fm-3m) and trigonal Se (space group P3_121).", "Magnetism: no moments survive from a start with parallel spins.", "Band gap (optB88-vdW): 2.23 eV, indirect, from Γ to X. The least direct gap is 2.80 eV, at X."]}, "run_times": {"this_calculation": ["VASP, optB88-vdW single point, 2 runs (2 atoms): 10 s (4×4×4 k-mesh, spin-polarised, light settings) and 19 s (7×7×7 k-mesh) on 16 vCPUs (AMD EPYC).", "The learned potential PET-OMat, finite-difference Hessian to precondition DFT's relaxation (2 atoms): 9 s on 4 vCPUs (AMD EPYC).", "VASP, optB88-vdW relaxation (2 atoms, 4×4×4 k-mesh, 3 steps): 25 s on 16 vCPUs (AMD EPYC).", "VASP, optB88-vdW single point with band energies (2 atoms, 5×5×5 k-mesh, bands at 52 k-points): 19 s on 16 vCPUs (AMD EPYC).", "Together these used 20 vCPU-minutes."]}}